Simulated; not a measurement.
{"formula": "C3H5N7O5", "space_group": "P2_1", "property": "orbital make-up of the electronic states", "method": {"name": "r²SCAN+rVV10, with Löwdin's projections of the states", "program": "our DFT code", "known_error": "In our tests on 61 crystals, our DFT code and VASP agreed within 0.05 eV on a centre and 1 point on a share nine times in ten, but another choice of orbitals often changes a share by 10 to 60% of itself, and typically moves a centre by 0.1 eV, or by 0.3 for an early metal's d and 0.7 for a metal's p."}, "notes": ["Our DFT code projects the states on free atoms' orbitals, made orthogonal by Löwdin's method, and our own script averages over energy, so counts and shares are approximate.", "A shell's centre is the mean energy of the middle 80% of its filled states, over all its element's atoms, and its marks are the means around their 10% and 90% points. Its count includes its share of the bonds, so a formally empty shell has one too.", "Energies are from the valence-band top, and states are counted down to −12 eV. A shell may have gaps between its marks, so its centre is a mean and needn't be a level. Weight in a distant band can pull a mark far out, and the centre too.", "The shares of the highest filled and the lowest empty state are means over any states that are degenerate with them. Those within 0.3 eV can differ, since a flatter band nearby can outweigh that state.", "The rest of the states lies in shells that aren't named, such as most elements' outer s, or in no orbital, as between the atoms.", "The remaining notes are on the crystal's structure and ground state.", "In a crystal of molecules, the gap in r²SCAN+rVV10 was typically 35 to 45% narrower than by G₀W₀ in our tests."], "caution": "Some of these results are doubtful; see the notes after them.", "values": {"filled_shells": {"C 2p": {"electrons_per_atom": 2.2, "centre_eV": -5.51, "lower_mark_eV": -9.8, "upper_mark_eV": -0.9}, "H 1s": {"electrons_per_atom": 0.6, "centre_eV": -7.46, "lower_mark_eV": -10.8, "upper_mark_eV": -4.9}, "O 2p": {"electrons_per_atom": 4.5, "centre_eV": -2.72, "lower_mark_eV": -7.7, "upper_mark_eV": -0.2}, "N 2p": {"electrons_per_atom": 3.0, "centre_eV": -5.04, "lower_mark_eV": -9.9, "upper_mark_eV": -0.6}}, "shares_within_0.3_eV_of_the_valence_band_top_percent": {"O 2p": 70, "N 2p": 25, "C 2p": 1, "the rest": 3}, "shares_within_0.3_eV_of_the_conduction_band_bottom_percent": {"O 2p": 53, "N 2p": 33, "C 2p": 11, "the rest": 3}, "shares_of_the_highest_filled_state_percent": {"O 2p": 67, "N 2p": 28, "C 2p": 1, "the rest": 4}, "shares_of_the_lowest_empty_state_percent": {"O 2p": 53, "N 2p": 33, "C 2p": 11, "the rest": 3}}, "structure": {"cell": {"a": 7.427, "b": 4.969, "c": 10.278, "beta": 95.83}, "sites": [["C", "2a", 0.1167, 0, 0.1642], ["C", "2a", 0.2753, 0.2248, 0.0362], ["C", "2a", 0.3448, 0.6037, 0.6884], ["H", "2a", 0.0515, 0.9449, 0.2494], ["H", "2a", 0.2449, 0.3783, 0.2234], ["H", "2a", 0.2418, 0.921, 0.8912], ["H", "2a", 0.3085, 0.7183, 0.489], ["H", "2a", 0.3537, 0.3767, 0.9931], ["O", "2a", 0.1023, 0.039, 0.6885], ["O", "2a", 0.12, 0.0843, 0.4796], ["O", "2a", 0.3114, 0.6369, 0.8011], ["O", "2a", 0.3407, 0.6057, 0.3351], ["O", "2a", 0.4976, 0.1832, 0.8246], ["N", "2a", 0.1183, 0.8527, 0.0589], ["N", "2a", 0.1586, 0.973, 0.5851], ["N", "2a", 0.2138, 0.2297, 0.1537], ["N", "2a", 0.2175, 0.9979, 0.9807], ["N", "2a", 0.2742, 0.7617, 0.582], ["N", "2a", 0.4593, 0.4254, 0.6357], ["N", "2a", 0.4638, 0.7385, 0.2864]], "relaxed_in": "r²SCAN+rVV10", "starting_structure": "a measured one from the Crystallography Open Database"}, "ground_state": {"method": "r²SCAN+rVV10", "program": "our DFT code", "energy_above_hull_meV_per_atom": 502, "magnetic_order": "none"}, "notes_on_the_results": {"notes": ["What a shell has below the lowest energy that is counted, as in the 2s bands of N, O and F, is left out, so its count can be short. That limit may run through a band here, so the marks and centres of H 1s may depend on it."]}, "run_times": {"this_property": ["Our DFT code, r²SCAN+rVV10 single point with density of states (40 atoms, 60 k-points, 528-point k-mesh for the density of states): 1.7 min on 16 vCPUs (AMD EPYC)."]}}